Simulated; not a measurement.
{"formula": "K6HgSe4", "space_group": "P6_3mc", "property": "surface energy and band edges", "of": {"face": "(0 0 0 1)", "terminations": ["half a plane of K, with 3 K at 1.38 Å and Se at 1.76 Å beneath it as cut", "half a plane of K, with Hg at 0.98 Å beneath it as cut"]}, "method": {"name": "r²SCAN+rVV10 on a slab", "program": "dft"}, "notes": ["The cut leaves half of one plane on each side, and a face that ends in a whole plane can have very different values.", "The cut breaks 12.9 K–Se (3.25 to 3.85 Å) and 1.1 Hg–Se (2.73 Å) bonds per nm², for the two new faces together.", "The slab's two sides differ, so its energy and stress are their means, and any pair of numbers is in the order of the terminations.", "The slab is bare and stoichiometric. A learned potential (PET-OMat) chose its cut.", "The values leave out spin–orbit coupling.", "The remaining notes are on the crystal's structure and ground state.", "The gap in r²SCAN+rVV10 is typically 20 to 30% too narrow, by our tests."], "caution": "Some of these results are doubtful; see the notes after them.", "values": {"mean_surface_energy_J_per_m2": null, "ionisation_energy_eV": null, "electron_affinity_eV": null}, "structure": {"cell": {"a": 10.352, "c": 7.795}, "sites": [["K", "6c", 0.1495, 0.8505, 0], ["K", "6c", 0.4754, 0.5246, 0.3227], ["Hg", "2b", "1/3", "2/3", 0.6974], ["Se", "2b", "1/3", "2/3", 0.0481], ["Se", "6c", 0.1893, 0.8107, 0.5937]], "relaxed_in": "r²SCAN+rVV10", "starting_structure": "a calculated one from the Materials Project", "slab": {"atoms": 132, "thickness_A": 23.4, "surface_cell": {"a": 10.35, "b": 17.93, "gamma": 90.0}}}, "ground_state": {"method": "r²SCAN+rVV10", "program": "dft", "energy_above_hull_meV_per_atom": 0, "magnetic_order": "none"}, "notes_on_the_results": {"notes": ["As cut, the slab has an electric field inside, from a polar cut or from charge that passes between its sides, and it wasn't relaxed. Another termination of this face needn't have one. Such a field tilts a slab's levels, and makes its energy depend on its thickness. So its figures are unreliable, and none is given as a value."], "on_the_method": {"known_error": "None applies, since it gives no value."}}, "run_times": {"this_property": ["The learned potential PET-OMat, first guess at the structure, which DFT may not use (22 atoms): 7 s on 4 vCPUs (Intel Xeon).", "The learned potential PET-OMat, screening and relaxations of candidate slabs, 4 runs (at most 128 atoms): from 72 s (1 face) to 5.4 min (12 faces) on 16 vCPUs, summing to 9.9 min.", "r²SCAN+rVV10 relaxation in a fixed cell, 6 runs (cell with vacuum): from 19 s (44 atoms, 3 k-points, 4 steps) to 6.9 min (88 atoms, 2 k-points, 7 steps) on 16 vCPUs, summing to 18 min.", "r²SCAN+rVV10 single point, 19 runs: from 17 s (44 atoms, 6 k-points, cell with vacuum) to 13 min (44 atoms, 180 k-points) on 16 vCPUs, summing to 54 min.", "r²SCAN+rVV10 single point, 3 runs (22 atoms): from 33 s (18 k-points) to 52 s (30 k-points) on 4 vCPUs (Intel Xeon), summing to 2.2 min.", "r²SCAN+rVV10 single point with band energies, 3 runs (6 k-points, cell with vacuum): from 2.1 min (66 atoms, bands at 14 k-points) to 13 min (132 atoms, bands at 10 k-points) on 16 vCPUs (Intel Xeon), summing to 19 min.", "r²SCAN+rVV10 single point with band energies, 2 runs (22 atoms, bands at 1 k-point): 25 s (12 k-points) and 38 s (3×3×3 k-mesh) on 4 vCPUs (Intel Xeon).", "HSE06 single point (22 atoms, 3×3×3 k-mesh): 51 s on 32 vCPUs (Intel Xeon).", "HSE06 single point, 3 runs (cell with vacuum): from 1.9 min (44 atoms, 2 k-points) to 13 min (88 atoms, 2 k-points) on 16 vCPUs (Intel Xeon), summing to 19 min.", "Together these used 33 vCPU-hours.", "These runs were for 5 cuts of its faces together."]}}